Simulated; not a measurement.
{"formula": "TaV2Mo6", "space_group": "P-1", "property": "orbital make-up of the electronic states", "method": {"name": "r²SCAN, with Löwdin's projections of the states", "program": "our DFT code", "known_error": "In our tests on 61 crystals, our DFT code and VASP agreed within 0.05 eV on a centre and 1 point on a share nine times in ten, but another choice of orbitals often changes a share by 10 to 60% of itself, and typically moves a centre by 0.1 eV, or by 0.3 for an early metal's d and 0.7 for a metal's p."}, "notes": ["Our DFT code projects the states on free atoms' orbitals, made orthogonal by Löwdin's method, and our own script averages over energy, so counts and shares are approximate.", "A shell's centre is the mean energy of the middle 80% of its filled states, over all its element's atoms, and its marks are the means around their 10% and 90% points. Its count includes its share of the bonds, so a formally empty shell has one too.", "Energies are from the Fermi level, and states are counted down to −17 eV. A shell may have gaps between its marks, so its centre is a mean and needn't be a level. Weight in a distant band can pull a mark far out, and the centre too.", "Densities of states are of both spins, and are converged to about 5%, except beside narrow peaks and in dips. Those at the Fermi level are averaged over about 0.1 eV, so beside a steep edge they take in its tail.", "The rest of the states lies in shells that aren't named, such as most elements' outer s, or in no orbital, as between the atoms. Most metals' empty p shells aren't projected on, so their neighbours' counts and shares take in part of that weight.", "These states are calculated without spin–orbit coupling, which would split Ta 5d."], "structure": {"cell": {"a": 2.74, "b": 6.762, "c": 7.66, "alpha": 100.87, "beta": 90.46, "gamma": 97.68}, "sites": [["Ta", "1a", 0, 0, 0], ["V", "2i", 0.3362, -0.0001, 0.6604], ["Mo", "2i", 0.1098, 0.3277, 0.5541], ["Mo", "2i", 0.2244, 0.6672, 0.1148], ["Mo", "2i", 0.4461, 0.3341, 0.2264]], "relaxed_in": "r²SCAN", "starting_structure": "a calculated one from the Alexandria database"}, "values": {"filled_shells": {"Ta 5d": {"electrons_per_atom": 4.0, "centre_eV": -2.23, "lower_mark_eV": -4.2, "upper_mark_eV": -0.6}, "V 3d": {"electrons_per_atom": 3.9, "centre_eV": -1.51, "lower_mark_eV": -3.4, "upper_mark_eV": -0.4}, "Mo 4d": {"electrons_per_atom": 5.2, "centre_eV": -2.58, "lower_mark_eV": -4.3, "upper_mark_eV": -0.8}}, "states_at_the_fermi_level_per_eV_per_atom": 0.53, "mean_states_per_eV_per_atom_in_ranges_from_the_fermi_level": {"−1.5 to 0 eV": 1.11, "−0.3 to 0 eV": 0.65, "0 to 0.3 eV": 0.51, "0 to 1.5 eV": 0.7}, "shares_at_the_fermi_level_percent": {"Mo 4d": 48, "V 3d": 28, "Ta 5d": 8, "the rest": 17}, "states_at_the_fermi_level_per_eV_per_atom_of_its_element": {"Ta 5d": 0.37, "V 3d": 0.67, "Mo 4d": 0.38}}, "ground_state": {"method": "r²SCAN", "program": "our DFT code", "energy_above_hull_meV_per_atom": 67, "magnetic_order": "none"}, "notes_on_the_results": {"notes": ["Within 1.5 eV of the Fermi level the density of states, per eV and atom and averaged over about 0.1 eV, is highest (1.44) at −1.15 eV. Within 1.5 eV of the Fermi level it is lowest (0.49) at +0.35 eV."]}, "run_times": {"this_property": ["Our DFT code, r²SCAN single point with density of states (9 atoms, 390 k-points, 2,160-point k-mesh for the density of states): 71 s on 16 vCPUs (AMD EPYC)."]}}